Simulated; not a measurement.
{"formula": "LaIn2Bi", "space_group": "P4/mmm", "property": "plasma frequency and Fermi velocity", "method": {"name": "r²SCAN+rVV10", "program": "The DFT code and BoltzTraP2 26.3.1", "known_error": "In our tests on 28 metals, its plasma frequencies missed the measured ones by 13% in the median and were mostly too high, most of all in the magnets Fe and FeSn, at 1.7 and 2.6 times the measured."}, "notes": ["BoltzTraP2 interpolated the bands from 1100 irreducible k-points. The sums over the Fermi surface are at 300 K, without spin–orbit coupling. The plasma frequency is Drude's, unscreened. All electrons are taken to have one mean free path λ, which isn't calculated. Correlations that make electrons heavier are left out."], "values": {"plasma_frequency_eV": 6.2, "rms_fermi_velocity_1e5_m_per_s": 9.29, "resistivity_times_mean_free_path_1e-16_ohm_m2": 12.6, "lowest_plasma_frequency_eV": 5.94, "highest_plasma_frequency_eV": 6.69, "resistivity_times_mean_free_path_along_best_axis_1e-16_ohm_m2": 11.2, "resistivity_times_mean_free_path_along_worst_axis_1e-16_ohm_m2": 13.4}, "structure": {"cell": {"a": 4.769, "c": 4.948}, "sites": [["La", "1a", 0, 0, 0], ["In", "2e", 0, 0.5, 0.5], ["Bi", "1c", 0.5, 0.5, 0]], "relaxed_in": "r²SCAN+rVV10", "starting_structure": "a calculated one from the Alexandria database"}, "ground_state": {"method": "r²SCAN+rVV10", "program": "dft", "energy_above_hull_meV_per_atom": 19, "magnetic_order": "none"}, "notes_on_the_results": {"notes": ["The plasma frequency is 5.94 eV in the ab plane and 6.69 along c, with a root mean square of 6.20. On their own k-mesh, these sums have 0.48 states per eV and atom at the Fermi level.", "The resistivity times λ is 13.4 × 10⁻¹⁶ Ω m² in the ab plane and 11.2 along c, with a harmonic mean of 12.6."]}, "run_times": {"this_property": ["r²SCAN+rVV10 single point with band energies, 2 runs (4 atoms, 392 k-points): 8 s (bands at 75 k-points) and 8 s (bands at 180 k-points) on 4 vCPUs (AMD EPYC).", "r²SCAN+rVV10 single point with band energies, 5 runs (4 atoms, 392 k-points): from 7 s (bands at 448 k-points) to 9 s (bands at 1,100 k-points) on 16 vCPUs (AMD EPYC), summing to 39 s.", "BoltzTraP2, band interpolation and Boltzmann transport, 4 runs (4 atoms, 5 bands): from 10 s (75 irreducible k-points) to 20 s (1,100 irreducible k-points) on 4 vCPUs (AMD EPYC), summing to 51 s.", "Together these used 15 vCPU-minutes."]}}